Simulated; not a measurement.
{"formula": "Rb2LaF6", "space_group": "P-62m", "property": "orbital make-up of the electronic states", "method": {"name": "r²SCAN, with Löwdin's projections of the states", "program": "our DFT code", "known_error": "In our tests on 61 crystals, our DFT code and VASP agreed within 0.05 eV on a centre and 1 point on a share nine times in ten, but another choice of orbitals often changes a share by 10 to 60% of itself, and typically moves a centre by 0.1 eV, or by 0.3 for an early metal's d and 0.7 for a metal's p."}, "notes": ["Our DFT code projects the states on free atoms' orbitals, made orthogonal by Löwdin's method, and our own script averages over energy, so counts and shares are approximate.", "A shell's centre is the mean energy of the middle 80% of its filled states, over all its element's atoms, and its marks are the means around their 10% and 90% points. Its count includes its share of the bonds, so a formally empty shell has one too.", "What a shell has below the lowest energy that is counted, as in the 2s bands of N, O and F, is left out, so its count can be short.", "Energies are from the Fermi level, and states are counted down to −12 eV, or −17 for Rb 4p. A shell may have gaps between its marks, so its centre is a mean and needn't be a level. Weight in a distant band can pull a mark far out, and the centre too.", "Densities of states are of both spins, and are converged to about 5%, except beside narrow peaks and in dips. Those at the Fermi level are averaged over about 0.1 eV, so beside a steep edge they take in its tail.", "The empty d shell of Rb isn't projected on, though those of Ca, Sr and Ba are. So the other atoms' figures take in part of that weight, and can read up to about a fifth higher than they would beside one of those three.", "The rest of the states lies in shells that aren't named, such as most elements' outer s, or in no orbital, as between the atoms. Most metals' empty p shells aren't projected on, so their neighbours' counts and shares take in part of that weight.", "The d shell of La is wide enough to take in part of the neighbours' states, so its weight in the filled states and at the Fermi level can be too high.", "The f shell of La is empty in the free atom, so its count is mixed in from other states, and its weight in the filled states and at the Fermi level depends much on the projection.", "These states are calculated without spin–orbit coupling, which would split Rb 4p.", "The remaining notes are on the crystal's structure and ground state.", "r²SCAN can give a metal moments that are too large, or that the real one lacks, and can choose the wrong order."], "caution": "The crystal's structure or ground state is in some doubt; see the notes after the results.", "structure": {"cell": {"a": 6.96, "c": 3.835}, "sites": [["Rb", "2c", "1/3", "2/3", 0], ["La", "1b", 0, 0, 0.5], ["F", "3f", 0.2265, 0, 0], ["F", "3g", 0.6521, 0, 0.5]], "relaxed_in": "r²SCAN", "starting_structure": "a calculated one from the Alexandria database"}, "values": {"filled_shells": {"Rb 4p": {"electrons_per_atom": 6.0, "centre_eV": -6.61, "lower_mark_eV": -6.8, "upper_mark_eV": -6.3}, "La 5d": {"electrons_per_atom": 0.9, "centre_eV": -1.81, "lower_mark_eV": -2.4, "upper_mark_eV": -1.1}, "La 4f": {"electrons_per_atom": 0.2, "centre_eV": -1.13, "lower_mark_eV": -1.8, "upper_mark_eV": -0.6}, "F 2p": {"electrons_per_atom": 5.6, "centre_eV": -1.04, "lower_mark_eV": -2.0, "upper_mark_eV": -0.3}}, "states_at_the_fermi_level_per_eV_per_atom": 1.03, "mean_states_per_eV_per_atom_in_ranges_from_the_fermi_level": {"−1.5 to 0 eV": 1.99, "−0.3 to 0 eV": 0.94, "0 to 0.3 eV": 0.37, "0 to 1.5 eV": 0.075}, "shares_at_the_fermi_level_percent": {"F 2p": 99, "the rest": 1}, "states_at_the_fermi_level_per_eV_per_atom_of_its_element": {"La 5d": 0.004, "La 4f": 0.004, "F 2p": 1.52}}, "ground_state": {"method": "r²SCAN", "program": "our DFT code", "energy_above_hull_meV_per_atom": 68, "magnetic_order": "ferromagnetic", "kind_of_order_is_decided_in_this_method": false}, "notes_on_the_results": {"notes": ["Within 1.5 eV of the Fermi level the density of states, per eV and atom and averaged over about 0.1 eV, is highest (2.81) at −0.80 eV. It stays above half of that from −1.48 to −0.33 eV. Within 1.5 eV of the Fermi level it is lowest (0.000) at the upper end of that range.", "The remaining notes are on the crystal's structure and ground state.", "Another structure of this formula, one built by analogy with a form of Rb₂TbF₆, in space group C2/c, lies 15 meV per atom below the crystal.", "The magnetic order is undecided, since the lowest states are too close to rank with confidence.", "The crystal's carriers and moments are those of holes in its anions' p bands. A functional without exact exchange spreads such holes too far, and so can a hybrid on the same symmetric structure. A real crystal would probably trap them, on single anions or in bonds between two, and not be a magnetic metal."]}, "run_times": {"this_property": ["Our DFT code, r²SCAN single point with density of states (9 atoms, 324 k-points, 2,057-point k-mesh for the density of states, spin-polarised): 39 s on 16 vCPUs (Intel Xeon)."]}}